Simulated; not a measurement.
{"material": "amorphous Si₈₆Al₁₄ oxynitride with 84% N", "family": "silicate glasses and oxynitrides", "design": {"base": "Si", "second": "Al", "second_percent": 14, "third": null, "third_percent": 0, "fourth": null, "fourth_percent": 0, "nitrogen": 84}, "nominal_atomic_percent": {"Al": 5.93, "N": 48.39, "O": 9.22, "Si": 36.45}, "method": "One cell of this glass, which learned potentials quenched from the melt and DFT then relaxed. One cell's values scatter about the glass's. Springs kept the hot anions from pairing. So fast a quench leaves more disorder than a real glass has, and the composition may really crystallise or unmix. VASP then calculated the cells in r²SCAN+rVV10 at one k-point, without spin. A cell counts as relaxed if no force is over 0.15 eV/Å. A learned potential proposes how the ions follow a strain or a field, and directions in which it slides are pinned. That can leave one cell's modulus a fifth too high. The moduli are Voigt's averages, an upper bound. Neighbours are counted within 1.32 times the cation's usual distance to its three nearest anions, and their means are over the cations. The mean bond length averages each kind of bond's median. The formation energy is from the elements' crystals and molecules, whose runs had their own cutoff and k-meshes, with no correction. The electrons' responses are plain r²SCAN's. The spectrum is of independent electrons on a finer mesh, with the empty bands raised by HSE06's shift. Tauc's line is fitted where α is 30,000 to 200,000 per cm, and no gap is given where it ends well below the cells' lowest transitions. The index is at 633 nm, from ε∞ in a finite field, with that spectrum's dispersion.", "check_against_measurements": {"summary": "Against measurements on dense films and bulk glasses of oxides and oxynitrides, this method's mean error, and its root-mean-square error in a change, were: density 1% low and 5% (45 cases); Young's modulus 18% low and 21% (29 cases); index 1% high and 3% (34 cases); dielectric constant κ 3% low and 37% (76 cases); Tauc gap 13% low and 23% (31 cases, and 1 with no value). Over amorphous materials of all sorts, they were 1% high and 2% for 50 bond lengths, and 1% high and 13% for 53 coordination numbers. No formation energy or thermal conductivity was compared.", "properties": {"density": {"bar": "met", "least_change_taken_as_resolved": "12%"}, "Young's modulus": {"bar": "missed, with an error in a change of 21% (23% among films), against a bar of 11% and 64% for predicting no change", "least_change_taken_as_resolved": "26%"}, "refractive index": {"bar": "missed, with an error in a change of 4.1% among films, against a bar of 3.5% and 19% for predicting no change", "least_change_taken_as_resolved": "7%"}, "dielectric constant κ": {"bar": "missed, with an error in a change of 37% (45% among films), against a bar of 15% and 90% for predicting no change", "least_change_taken_as_resolved": "45%"}, "Tauc gap": {"bar": "missed, with an error in a change of 23%, against a bar of 9% and 39% for predicting no change", "least_change_taken_as_resolved": "26%"}, "mean bond length": {"bar": "missed, with an error in a change of 2.7% among films, against a bar of 2% and 22% for predicting no change", "least_change_taken_as_resolved": "4%"}, "mean coordination number": {"bar": "missed, with an error in a change of 13% (15% among films), against a bar of 10% and 69% for predicting no change", "least_change_taken_as_resolved": "17%"}}}, "atoms_in_the_cell": {"Al": 6, "N": 50, "O": 10, "Si": 38}, "density_g_per_cm3": 2.947, "youngs_modulus_gpa": 227.732, "mean_coordination": 3.977, "mean_bond_length_angstrom": 1.738, "formation_energy_ev_per_atom": -1.357, "bulk_modulus_gpa": 160.533, "shear_modulus_gpa": 90.115, "failures": [], "structure_from_the_learned_potential": {"cubic_cell_side_angstrom": 10.569, "positions_angstrom": {"Al": [[6.967, 2.512, 9.752], [9.127, 4.939, 9.207], [0.971, 7.492, 5.461], [7.424, 3.635, 7.201], [4.762, 8.219, 7.637], [7.513, 3.491, 4.482]], "N": [[7.711, 6.358, 2.671], [0.619, 9.023, 7.251], [9.347, 10.355, 5.589], [2.978, 4.307, 8.211], [6.11, 10.154, 2.253], [10.513, 1.618, 7.171], [7.9, 5.41, 7.762], [9.332, 6.184, 0.126], [10.11, 1.368, 9.75], [8.958, 4.704, 4.376], [3.47, 5.335, 5.267], [8.336, 3.192, 8.781], [4.64, 1.778, 8.744], [5.534, 9.911, 7.392], [8.631, 9.107, 3.198], [4.953, 7.043, 3.39], [2.29, 7.717, 4.232], [1.644, 6.565, 6.906], [4.469, 8.03, 0.696], [7.071, 3.061, 0.936], [5.657, 4.161, 9.445], [4.75, 0.411, 4.793], [2.05, 2.437, 9.983], [10.294, 2.319, 4.547], [6.057, 7.018, 7.929], [1.359, 5.123, 0.236], [4.501, 8.221, 5.824], [10.107, 7.389, 4.354], [2.744, 6.414, 1.927], [5.066, 10.002, 10.044], [6.065, 4.571, 4.36], [1.798, 0.868, 5.75], [7.814, 7.368, 5.416], [6.937, 5.892, 10.474], [1.065, 4.57, 3.317], [2.486, 10.545, 9.977], [7.38, 8.508, 0.8], [0.61, 7.554, 9.354], [0.135, 4.048, 8.669], [2.731, 1.126, 3.114], [7.854, 2.458, 5.948], [3.163, 3.785, 2.407], [3.536, 2.901, 4.952], [5.487, 3.789, 6.899], [5.3, 5.275, 1.725], [0.43, 7.651, 1.764], [7.272, 0.771, 9.272], [3.267, 8.164, 8.7], [7.648, 1.643, 3.556], [8.496, 0.567, 1.178]], "O": [[0.816, 0.673, 1.347], [5.241, 2.136, 2.958], [8.718, 7.91, 7.808], [9.395, 9.515, 9.645], [1.356, 3.895, 6.011], [2.563, 9.234, 1.972], [0.603, 9.769, 3.435], [9.47, 3.128, 2.175], [4.173, 1.774, 0.784], [6.835, 9.809, 4.951]], "Si": [[3.857, 7.178, 4.692], [8.736, 0.372, 10.05], [3.571, 9.128, 10.082], [0.356, 6.666, 0.267], [0.332, 0.016, 6.478], [5.945, 0.769, 3.51], [6.118, 5.79, 3.166], [2.01, 7.784, 2.541], [3.215, 1.192, 4.776], [8.19, 2.127, 1.9], [7.584, 6.984, 7.079], [1.634, 4.015, 9.447], [4.551, 3.469, 8.267], [7.927, 6.828, 0.928], [2.601, 4.084, 4.059], [6.475, 5.703, 8.874], [8.684, 6.372, 4.186], [0.804, 2.34, 5.882], [5.357, 9.711, 5.737], [8.291, 9.045, 4.908], [10.196, 8.492, 3.046], [3.788, 2.222, 2.267], [2.354, 5.038, 6.744], [1.697, 10.533, 2.486], [4.799, 4.069, 5.389], [4.372, 6.716, 1.763], [1.088, 1.034, 10.367], [2.001, 4.881, 1.804], [10.13, 3.748, 3.573], [7.763, 9.772, 1.934], [6.198, 4.488, 0.564], [1.758, 7.792, 8.105], [5.742, 9.164, 0.829], [9.984, 8.512, 8.558], [8.821, 1.429, 5.037], [5.743, 0.295, 8.725], [3.464, 1.423, 9.948], [9.909, 2.522, 8.508]]}}, "structure_relaxed_by_dft": {"cubic_cell_side_angstrom": 10.56, "positions_angstrom": {"Al": [[6.975, 2.514, 9.749], [9.13, 4.941, 9.176], [0.973, 7.461, 5.438], [7.416, 3.642, 7.195], [4.753, 8.219, 7.639], [7.507, 3.482, 4.463]], "N": [[7.701, 6.342, 2.661], [0.609, 9.015, 7.264], [9.334, 10.346, 5.594], [2.98, 4.302, 8.211], [6.109, 10.147, 2.255], [10.507, 1.611, 7.168], [7.899, 5.415, 7.746], [9.312, 6.171, 0.11], [10.099, 1.369, 9.738], [8.949, 4.694, 4.368], [3.47, 5.333, 5.262], [8.331, 3.202, 8.771], [4.621, 1.765, 8.716], [5.543, 9.897, 7.39], [8.624, 9.097, 3.201], [4.947, 7.032, 3.387], [2.289, 7.699, 4.215], [1.643, 6.555, 6.892], [4.469, 8.028, 0.699], [7.074, 3.057, 0.942], [5.661, 4.146, 9.434], [4.749, 0.417, 4.796], [2.045, 2.43, 9.964], [10.29, 2.318, 4.545], [6.043, 7.011, 7.923], [1.349, 5.109, 0.236], [4.492, 8.216, 5.825], [10.093, 7.37, 4.351], [2.741, 6.412, 1.902], [5.054, 10.001, 10.036], [6.065, 4.572, 4.365], [1.804, 0.864, 5.759], [7.799, 7.362, 5.408], [6.911, 5.895, 10.466], [1.069, 4.567, 3.317], [2.471, 10.529, 9.965], [7.372, 8.502, 0.801], [0.603, 7.53, 9.34], [0.139, 4.047, 8.649], [2.727, 1.131, 3.113], [7.846, 2.467, 5.944], [3.169, 3.785, 2.398], [3.529, 2.903, 4.951], [5.488, 3.791, 6.897], [5.284, 5.261, 1.721], [0.422, 7.641, 1.759], [7.274, 0.776, 9.261], [3.258, 8.154, 8.695], [7.644, 1.646, 3.555], [8.493, 0.569, 1.181]], "O": [[0.805, 0.667, 1.342], [5.235, 2.137, 2.965], [8.682, 7.94, 7.805], [9.398, 9.497, 9.664], [1.348, 3.893, 6.016], [2.562, 9.233, 1.956], [0.617, 9.748, 3.441], [9.478, 3.121, 2.172], [4.167, 1.768, 0.775], [6.827, 9.813, 4.948]], "Si": [[3.853, 7.176, 4.686], [8.734, 0.368, 10.048], [3.561, 9.116, 10.079], [0.349, 6.648, 0.265], [0.334, 0.007, 6.477], [5.947, 0.771, 3.514], [6.109, 5.779, 3.159], [2.009, 7.78, 2.524], [3.212, 1.194, 4.775], [8.191, 2.126, 1.901], [7.57, 6.988, 7.072], [1.631, 4.012, 9.438], [4.55, 3.459, 8.262], [7.917, 6.821, 0.92], [2.609, 4.089, 4.051], [6.471, 5.696, 8.863], [8.672, 6.36, 4.179], [0.805, 2.335, 5.88], [5.351, 9.706, 5.737], [8.283, 9.042, 4.91], [10.184, 8.479, 3.049], [3.787, 2.224, 2.26], [2.353, 5.028, 6.744], [1.694, 10.53, 2.483], [4.795, 4.066, 5.388], [4.369, 6.71, 1.759], [1.084, 1.031, 10.353], [1.998, 4.878, 1.802], [10.13, 3.747, 3.574], [7.763, 9.764, 1.934], [6.195, 4.482, 0.566], [1.752, 7.78, 8.095], [5.737, 9.164, 0.832], [9.97, 8.501, 8.557], [8.82, 1.428, 5.047], [5.741, 0.302, 8.72], [3.456, 1.408, 9.929], [9.901, 2.522, 8.498]]}}, "run_times": ["melt and quench on the learned potential PET-MAD-S 1.6 (with VASP's single points, to correct its pressure), 6 runs (99 to 104 atoms): 7,105 to 8,020 s each on 4 vCPUs (AMD EPYC).", "r²SCAN+rVV10 relaxation in VASP, 6 runs (99 to 104 atoms): 218 to 366 s each on 16 vCPUs (AMD EPYC).", "r²SCAN response to a field in VASP, 4 runs (99 atoms): 428 to 1,128 s each on 16 vCPUs (AMD EPYC, Intel Xeon).", "r²SCAN+rVV10 force constants in VASP, 4 runs (99 atoms): 441 to 851 s each on 16 vCPUs (AMD EPYC).", "r²SCAN+rVV10 elastic constants in VASP, 6 runs (99 to 104 atoms): 428 to 923 s each on 16 vCPUs (AMD EPYC, Intel Xeon).", "HSE06 levels in VASP, 4 runs (99 atoms): 77 to 220 s each on 16 vCPUs (AMD EPYC).", "r²SCAN optical spectrum in VASP, 4 runs (99 atoms): 255 to 506 s each on 16 vCPUs (AMD EPYC)."]}